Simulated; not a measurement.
{"formula": "Sr2PdAlO6", "space_group": "I4/m", "property": "magnetic ground state among collinear orders", "method": {"name": "r²SCAN", "program": "dft", "known_error": "On oxides and halides that come out as metals without a U in our tests, it told rightly whether a magnet has a net moment or is an antiferromagnet in 25 of 44, and gave moments to 32 of 38 that have no magnetic order. Its competing phases and elements may have used any of our builds. Put on one zero, their energies agreed within 0.13 meV per atom in nine of ten, but about one magnetic run in fifty ended in another state."}, "notes": ["The moments are spins alone, and a site's is that within a sphere whose radius is about 0.4 of its atom's shortest bond.", "A label such as O1 counts that element's sites, in the structure's order.", "Without a U, r²SCAN can turn an insulating oxide or halide with moments into a metal.", "r²SCAN can give a metal moments that are too large, or that the real one lacks, and can choose the wrong order."], "caution": "Some of these results are doubtful; see the notes after them.", "values": {"magnetic_order": "ferromagnetic", "kind_of_order_is_decided_in_this_method": true, "net_moment_μB_per_formula_unit": 1.0, "magnetisation_T": 0.1, "site_moments_μB": {"Pd": 0.24, "O1": 0.12, "O2": 0.11}, "spin_polarisation_at_fermi_level_percent": -91, "whole_band_gap_of_the_insulating_spin_eV": 1.12, "list_of_orders": [{"order": "parallel spins", "energy_meV_per_magnetic_atom": 0}, {"order": "spins opposed in 1/4 of the Pd–Pd pairs at 5.44 Å", "energy_meV_per_magnetic_atom": 21}, {"order": "no moments", "energy_meV_per_magnetic_atom": 24}]}, "structure": {"cell": {"a": 5.438, "c": 7.762}, "sites": [["Sr", "4d", 0, 0.5, 0.25], ["Pd", "2a", 0, 0, 0], ["Al", "2b", 0, 0, 0.5], ["O", "4e", 0, 0, 0.2544], ["O", "8h", 0.2311, 0.2797, 0]], "relaxed_in": "r²SCAN", "starting_structure": "a calculated one from the Alexandria database"}, "ground_state": {"method": "r²SCAN", "program": "dft", "energy_above_hull_meV_per_atom": 65}, "notes_on_the_results": {"notes": ["By their coarse meshes of k-points, the list's energies can be several meV off.", "The polarisation is averaged over about 0.1 eV, and is negative since it favours the minority spin.", "This is the lowest state found from eight collinear starts. The list's distances and energies, per Pd, are from rougher runs with fewer k-points, on the structure relaxed from parallel spins. With the full k-points, and relaxed only where that promised a gain, the best other state, which has no moments, lies 28 meV per Pd higher. An order that turns over less often, as with two layers up and two down, or unevenly, as with one spin in four, lies closer to parallel spins, at +16.4 meV per Pd with the full k-points, but isn't counted as the best other state.", "The Pd ions lie on a symmetry axis and, by a rough count from the net moment, may have their d level partly filled. Uniform strains that split it led to no clearly lower state, but no run started from a Jahn–Teller distortion that alternates from ion to ion. So r²SCAN could have missed a gap that needs such a distortion, or an order of the orbitals or charges.", "It is a half-metal, with its gap in the majority spin. The polarisation's average reaches an edge of that gap, so the polarisation isn't a half-metal's 100% in the other spin, and the crystal may only be near one."]}}